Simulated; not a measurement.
{"formula": "Ba2Cu3O4Cl2", "space_group": "I4/mmm", "property": "band gap", "method": {"name": "HSE06, without phonons or spin–orbit coupling", "program": "dft", "known_error": "In our tests on nine magnetic oxides of copper, HSE06's gap was always wider than the measured one, by 1.4 eV on average."}, "notes": ["The least direct gap is taken within one spin.", "Coordinates of k are in the reciprocal axes of the conventional cell.", "The remaining notes are on the crystal's structure and ground state.", "Without a U, r²SCAN can turn an insulating oxide or halide with moments into a metal.", "r²SCAN can give a metal moments that are too large, or that the real one lacks, and can choose the wrong order."], "caution": "The crystal's structure or ground state is in some doubt; see the notes after the results.", "values": {"band_gap_eV": 2.06, "gap_type": "indirect", "valence_top_at": "zone-boundary point k = (0, 0, 1)", "conduction_bottom_at": "zone-boundary point k = (0.5, 0.5, 0.5)", "least_direct_gap_eV": 3.21, "least_direct_gap_at": "zone-boundary point k = (0.5, 0, 0.5)", "sizes_of_the_largest_moments_within_atomic_spheres_μB": {"Cu": 0.72}}, "measured": ["Measured: ordered moment 0.61 μB (for Cu, 5 K, neutron powder diffraction).", "Measured: ordered moment 0.58 μB (for Cu, 5 K, neutron powder diffraction)."], "structure": {"cell": {"a": 5.495, "c": 14.151}, "sites": [["Ba", "4e", 0, 0, 0.3623], ["Cu", "2a", 0, 0, 0], ["Cu", "4c", 0, 0.5, 0], ["O", "8h", 0.2475, 0.2475, 0], ["Cl", "4d", 0, 0.5, 0.25]], "relaxed_in": "r²SCAN", "starting_structure": "a measured one from the Crystallography Open Database"}, "ground_state": {"method": "r²SCAN", "program": "dft", "energy_above_hull_meV_per_atom": 2, "band_gap_eV": 0.0, "magnetic_order": "ferrimagnetic", "kind_of_order_is_decided_in_this_method": false}, "notes_on_the_results": {"notes": ["Both edges belong to the majority spin.", "The structure was relaxed as a metal's, since r²SCAN leaves it no gap.", "The remaining notes are on the crystal's structure and ground state.", "The magnetic order is undecided, since the lowest states are too close to rank with confidence."]}, "run_times": {"this_property": ["HSE06 single point with band energies (11 atoms, 75 k-points, bands at 6 k-points, spin-polarised): 58 s on 16 vCPUs (AMD EPYC)."]}}